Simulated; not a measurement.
{"formula": "Sr2PbF6", "space_group": "Immm", "property": "lattice thermal conductivity", "of": {"temperature_K": 300}, "method": {"name": "the phonons' Boltzmann equation with three-phonon, four-phonon and isotope scattering, and wave-like tunnelling between branches, on forces from r²SCAN", "program": "The DFT code, phono3py 4.13 and FourPhonon 1.3, with our own scripts for the force constants", "known_error": "In our test of r²SCAN near 300 K on 7 crystals with such strongly damped phonons, it was typically a factor of 1.4 from the measured value, and mostly too low."}, "notes": ["The crystal is taken as perfectly ordered, and any mixing of its elements on one kind of site, as in a solid solution, would usually lower the conductivity, and greatly if their masses differ widely.", "The conductivity is a mean over directions, for the perfect lattice as it is at 0 K, whether or not that survives to this temperature.", "The force constants were fitted to the forces in 132 randomly displaced supercells, with Born charges found by perturbation theory with r²SCAN.", "The strongest bonds set the cubic forces' share, which says little of a loosely held atom.", "The carriers' medians are weighted by the heat that each mode carries, and that of the free path needn't be the product of the other two. These medians follow whichever modes still carry the heat, so more scattering can raise them.", "Branches are counted from the lowest at each wavevector.", "The phonons' mesh has 1,170 wavevectors, and a listed mode's share of the heat is that of all its equivalent wavevectors together. The modes nearest Γ also stand for the longer waves that the mesh misses, so their shares, and those of the lowest frequencies, depend on the mesh.", "Tunnelling between branches is in the conductivity, and is left out of the shares of the heat and of the medians.", "Wavevectors q are in the reciprocal axes of the conventional cell.", "The vibrations are calculated without spin–orbit coupling, which can shift them with such heavy atoms.", "The remaining notes are on the crystal's structure and ground state.", "Without spin–orbit coupling, the gap in r²SCAN of a halide of Tl or Pb is typically about 10% too narrow.", "With spin–orbit coupling a gap in r²SCAN is usually too narrow, so it needn't be nearer the real one than the gap without."], "caution": "Some of these results are doubtful; see the notes after them.", "structure": {"cell": {"a": 4.126, "b": 5.838, "c": 12.368}, "sites": [["Sr", "4i", 0, 0, 0.3326], ["Pb", "2a", 0, 0, 0], ["F", "4h", 0, 0.2438, 0.5], ["F", "8l", 0, 0.2532, 0.1688]], "relaxed_in": "r²SCAN", "starting_structure": "a calculated one from the Alexandria database"}, "values": {"conductivity_W_per_m_K": 2.8, "conductivity_by_axis_W_per_m_K": {"a": 3.3, "b": 2.5, "c": 2.5}, "isotopically_pure_conductivity_W_per_m_K": 2.8, "conductivity_in_100_nm_grains_W_per_m_K": 2.0, "conductivity_by_axis_within_one_100_nm_grain_W_per_m_K": {"a": 2.5, "b": 1.8, "c": 1.7}, "frequency_below_which_heat_is_carried_in_100_nm_grains_cm-1": {"50%": 55, "90%": 200}, "percent_of_heat_by_the_lowest_three_branches_in_100_nm_grains": 64, "lattice_thermal_diffusivity_mm2_per_s": 1.2, "isochoric_heat_capacity_MJ_per_m3_K": 2.3, "heat_carriers": {"median_free_path_nm": 27, "median_speed_km_per_s": 2.2, "median_lifetime_ps": 10, "percent_of_heat_capacity_that_carries_half_the_heat": 0.64}, "frequency_below_which_heat_is_carried_cm-1": {"50%": 39, "90%": 174}, "percent_of_heat_by_frequency_cm-1": {"0 to 25": 24, "25 to 50": 36, "50 to 75": 13, "75 to 100": 5, "100 to 125": 6, "125 to 150": 3, "150 to 175": 2, "175 to 200": 3, "200 to 225": 3, "over 225": 4}, "percent_of_heat_by_branch": {"1": 23, "2": 31, "3": 21, "4": 3, "5": 3, "6": 4, "7 to 27": 16}, "modes_that_carry_the_most_heat": [{"branch": 2, "at": "q = (0, 0, 1/5)", "equivalent_wavevectors": 2, "frequency_cm-1": 14, "speed_km_per_s": 2.5, "lifetime_ps": 160, "percent_of_heat": 3.0}, {"branch": 2, "at": "q = (1/13, 0, 0)", "equivalent_wavevectors": 2, "frequency_cm-1": 16, "speed_km_per_s": 2.5, "lifetime_ps": 120, "percent_of_heat": 2.8}, {"branch": 3, "at": "q = (0, 1/9, 0)", "equivalent_wavevectors": 2, "frequency_cm-1": 29, "speed_km_per_s": 4.5, "lifetime_ps": 35, "percent_of_heat": 2.8}, {"branch": 2, "at": "q = (1/13, 1/9, 1/5)", "equivalent_wavevectors": 8, "frequency_cm-1": 25, "speed_km_per_s": 2.3, "lifetime_ps": 41, "percent_of_heat": 2.4}, {"branch": 3, "at": "q = (0, 0, 1/5)", "equivalent_wavevectors": 2, "frequency_cm-1": 24, "speed_km_per_s": 4.4, "lifetime_ps": 38, "percent_of_heat": 2.3}, {"branch": 3, "at": "q = (1/13, 0, 0)", "equivalent_wavevectors": 2, "frequency_cm-1": 28, "speed_km_per_s": 4.3, "lifetime_ps": 32, "percent_of_heat": 2.3}, {"branch": 3, "at": "q = (1/13, 0, 1/5)", "equivalent_wavevectors": 4, "frequency_cm-1": 38, "speed_km_per_s": 4.4, "lifetime_ps": 18, "percent_of_heat": 2.2}, {"branch": 2, "at": "q = (0, 1/9, 1/5)", "equivalent_wavevectors": 4, "frequency_cm-1": 20, "speed_km_per_s": 2.3, "lifetime_ps": 63, "percent_of_heat": 2.1}], "heat_capacity_weighted_anharmonic_linewidth_percent_of_frequency": 4.8, "cubic_forces_at_classical_thermal_displacements_percent_of_harmonic": 24, "four_phonon_percent_of_heat_carrying_phonons_scattering": 10, "tunnelling_percent_of_conductivity": 13}, "ground_state": {"method": "r²SCAN", "program": "dft", "energy_above_hull_meV_per_atom": 0, "magnetic_order": "none"}, "notes_on_the_results": {"notes": ["The conductivity would be 10% higher without four-phonon scattering, and unchanged in the relaxation-time approximation.", "Our own correction for the longest sound waves, which phono3py's mesh samples poorly, gives 12% of the conductivity.", "The grains' walls are taken to scatter every phonon. The conductivity in grains includes 0.36 W/(m K) of tunnelling, which was calculated again with the walls' scattering added to the modes' widths. The values by axis within one grain include tunnelling.", "Tunnelling isn't calculated again for the mean values without four-phonon scattering and with one isotope of each element, but is held at 0.36 W/(m K).", "By the fitted force constants, the lowest optical mode at Γ is 70 cm⁻¹, moving the atoms mostly along a, with 58% of its kinetic energy on Pb, 30% on Sr and 12% on F; and the lowest mode of the waves that double the cell, at the zone-boundary point q = (0, 0, 1), is 46 cm⁻¹, moving the atoms mostly along a, with 93% of its kinetic energy on Pb. A mode can be low because its atoms are heavy, so these shares needn't show which atom is held most loosely.", "At 300 K its phonons are strongly damped. Heat then also shifts their frequencies, which is left out, and can change the value by a third or more.", "A separate calculation of its harmonic spectrum, by frozen waves, found no imaginary mode at its own wavevectors."]}, "run_times": {"this_property": ["Drawing of randomly displaced supercells: 2 s on 4 vCPUs (AMD EPYC).", "r²SCAN single point, 134 runs: from 9 s (27 atoms, 2×2×2 k-mesh) to 50 s (45 atoms, 2×2×2 k-mesh) on 4 vCPUs (Intel Xeon), summing to 56 min.", "r²SCAN single point, 2 runs (45 atoms, 9 k-points): 18 to 19 s each on 16 vCPUs (Intel Xeon).", "r²SCAN DFPT permittivity and Born charges with their ground state (9 atoms, 64 k-points, further k-points of its own for the field's response): 26 s on 4 vCPUs (Intel Xeon).", "phono3py and FourPhonon, phonon Boltzmann transport with three-phonon scattering and randomly sampled four-phonon processes, after a fit of force constants to given forces (9 atoms, 1,170 three-phonon q-points): 4.5 min on 16 vCPUs (AMD EPYC).", "Together these used 5.1 vCPU-hours."]}}